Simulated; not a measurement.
{"material": "amorphous Zr₇₉Sr₁₃Sc₈ oxide", "family": "amorphous high-κ oxides", "design": {"base": "Zr", "second": "Sc", "second_percent": 8, "third": "Sr", "third_percent": 13, "fourth": null, "fourth_percent": 0, "nitrogen": 0}, "nominal_atomic_percent": {"O": 64.66, "Sc": 2.83, "Sr": 4.59, "Zr": 27.92}, "method": "One cell of this glass, which learned potentials quenched from the melt and DFT then relaxed. One cell's values scatter about the glass's. Springs kept the hot anions from pairing. So fast a quench leaves more disorder than a real glass has, and the composition may really crystallise or unmix. VASP then calculated the cells in r²SCAN+rVV10 at one k-point, without spin. A cell counts as relaxed if no force is over 0.15 eV/Å. A learned potential proposes how the ions follow a strain or a field, and directions in which it slides are pinned. That can leave one cell's modulus a fifth too high. The moduli are Voigt's averages, an upper bound. Neighbours are counted within 1.32 times the cation's usual distance to its three nearest anions, and their means are over the cations. The mean bond length averages each kind of bond's median. The formation energy is from the elements' crystals and molecules, whose runs had their own cutoff and k-meshes, with no correction. The electrons' responses are plain r²SCAN's. The spectrum is of independent electrons on a finer mesh, with the empty bands raised by HSE06's shift. Tauc's line is fitted where α is 30,000 to 200,000 per cm, and no gap is given where it ends well below the cells' lowest transitions. The index is at 633 nm, from ε∞ in a finite field, with that spectrum's dispersion.", "check_against_measurements": {"summary": "Against measurements on dense films and bulk glasses of oxides and oxynitrides, this method's mean error, and its root-mean-square error in a change, were: density 1% low and 5% (45 cases); Young's modulus 18% low and 21% (29 cases); index 1% high and 3% (34 cases); dielectric constant κ 3% low and 37% (76 cases); Tauc gap 13% low and 23% (31 cases, and 1 with no value). Over amorphous materials of all sorts, they were 1% high and 2% for 50 bond lengths, and 1% high and 13% for 53 coordination numbers. No formation energy or thermal conductivity was compared.", "properties": {"density": {"bar": "met", "least_change_taken_as_resolved": "12%"}, "Young's modulus": {"bar": "missed, with an error in a change of 21% (23% among films), against a bar of 11% and 64% for predicting no change", "least_change_taken_as_resolved": "26%"}, "refractive index": {"bar": "missed, with an error in a change of 4.1% among films, against a bar of 3.5% and 19% for predicting no change", "least_change_taken_as_resolved": "7%"}, "dielectric constant κ": {"bar": "missed, with an error in a change of 37% (45% among films), against a bar of 15% and 90% for predicting no change", "least_change_taken_as_resolved": "57%"}, "Tauc gap": {"bar": "missed, with an error in a change of 23%, against a bar of 9% and 39% for predicting no change", "least_change_taken_as_resolved": "26%"}, "mean bond length": {"bar": "missed, with an error in a change of 2.7% among films, against a bar of 2% and 22% for predicting no change", "least_change_taken_as_resolved": "4%"}, "mean coordination number": {"bar": "missed, with an error in a change of 13% (15% among films), against a bar of 10% and 69% for predicting no change", "least_change_taken_as_resolved": "17%"}}}, "known_limit": "In the comparison with measurements, five of nine films with much La or Zr had a calculated κ of 1.6 to 1.8 times the measured one, though two of LaLuO₃ had a third too little. So a rise in κ that comes from adding either may not be real.", "atoms_in_the_cell": {"O": 64, "Sc": 2, "Sr": 5, "Zr": 28}, "density_g_per_cm3": 5.093, "youngs_modulus_gpa": 116.842, "mean_coordination": 6.457, "mean_bond_length_angstrom": 2.202, "formation_energy_ev_per_atom": -3.628, "bulk_modulus_gpa": 114.873, "shear_modulus_gpa": 43.91, "failures": [], "structure_from_the_learned_potential": {"cubic_cell_side_angstrom": 11.04, "positions_angstrom": {"O": [[9.156, 1.335, 6.26], [2.639, 8.847, 0.646], [5.16, 9.986, 10.875], [9.125, 10.861, 9.973], [10.675, 4.169, 2.478], [7.549, 2.883, 8.388], [2.935, 6.169, 7.105], [3.451, 2.405, 0.669], [10.724, 8.973, 2.915], [5.184, 7.551, 1.535], [10.065, 4.982, 10.464], [6.913, 6.768, 7.29], [10.635, 8.9, 0.295], [10.721, 8.332, 7.194], [4.674, 7.663, 5.655], [4.324, 5.06, 1.249], [0.214, 0.593, 4.983], [6.939, 0.482, 8.495], [1.741, 2.882, 8.648], [9.633, 7.524, 9.485], [11.012, 3.6, 6.727], [2.154, 1.785, 6.179], [0.204, 6.444, 4.31], [3.033, 0.159, 9.845], [4.799, 2.159, 9.326], [9.117, 7.019, 5.588], [7.444, 7.592, 2.681], [1.716, 2.064, 2.792], [7.233, 5.41, 0.535], [5.558, 0.331, 2.109], [6.407, 10.763, 5.884], [3.767, 7.019, 9.916], [3.652, 10.676, 5.228], [3.233, 8.814, 7.804], [2.207, 10.151, 3.216], [10.223, 2.162, 8.936], [4.074, 1.947, 3.898], [7.831, 4.676, 3.089], [7.611, 8.846, 0.235], [7.587, 3.975, 5.808], [9.549, 1.351, 2.664], [1.57, 5.999, 0.784], [0.688, 0.424, 0.694], [0.527, 0.088, 8.353], [7.273, 1.446, 4.088], [0.667, 2.957, 11.002], [6.055, 2.89, 2.158], [8.779, 2.684, 0.59], [2.65, 7.278, 2.983], [1.207, 8.473, 9.424], [5.226, 9.351, 3.606], [5.538, 2.377, 6.007], [7.928, 10.296, 2.378], [6.897, 0.915, 0.004], [5.54, 8.723, 8.702], [8.388, 9.162, 8.12], [5.094, 4.778, 3.816], [5.133, 5.009, 7.912], [0.874, 5.919, 8.821], [9.076, 5.197, 7.951], [9.932, 6.62, 1.436], [1.655, 8.425, 5.556], [2.43, 4.434, 3.533], [9.128, 9.584, 4.972]], "Sc": [[9.271, 0.371, 4.429], [3.394, 6.917, 0.971]], "Sr": [[7.007, 8.378, 5.107], [9.702, 4.714, 4.937], [3.336, 4.075, 5.899], [3.946, 0.607, 7.477], [3.602, 4.299, 9.814]], "Zr": [[8.388, 1.697, 9.793], [1.276, 1.363, 9.89], [10.651, 8.291, 4.99], [4.736, 1.098, 10.886], [1.632, 7.595, 7.569], [3.558, 9.04, 9.816], [3.782, 3.354, 2.397], [6.477, 3.438, 4.178], [10.932, 4.133, 8.752], [10.353, 9.501, 9.133], [1.112, 9.718, 1.569], [8.908, 7.209, 7.598], [1.162, 5.713, 2.791], [4.765, 7.088, 7.594], [8.997, 4.77, 1.158], [9.035, 8.494, 1.728], [6.101, 9.367, 1.68], [7.528, 1.352, 1.909], [6.158, 5.831, 2.101], [2.158, 0.856, 4.354], [0.164, 1.609, 6.855], [7.087, 4.64, 7.581], [0.073, 2.27, 1.726], [7.055, 9.765, 9.519], [7.18, 1.406, 6.724], [5.346, 0.295, 4.236], [0.088, 6.811, 10.605], [3.337, 8.593, 4.405]]}}, "structure_relaxed_by_dft": {"cubic_cell_side_angstrom": 11.021, "positions_angstrom": {"O": [[9.167, 1.403, 6.157], [2.631, 8.818, 0.634], [5.138, 9.943, 10.899], [9.167, 10.87, 9.99], [10.635, 4.142, 2.471], [7.527, 2.899, 8.362], [2.933, 6.156, 7.108], [3.402, 2.405, 0.653], [10.688, 8.996, 2.94], [5.155, 7.534, 1.596], [10.041, 4.983, 10.451], [6.891, 6.784, 7.312], [10.63, 8.872, 0.311], [10.693, 8.311, 7.191], [4.659, 7.646, 5.653], [4.331, 5.045, 1.222], [0.231, 0.547, 4.947], [7.053, 0.496, 8.438], [1.775, 2.858, 8.642], [9.652, 7.491, 9.477], [0.028, 3.605, 6.707], [2.158, 1.787, 6.156], [0.179, 6.419, 4.337], [3.035, 0.16, 9.828], [4.853, 2.125, 9.354], [9.074, 6.999, 5.591], [7.445, 7.569, 2.678], [1.712, 2.097, 2.79], [7.227, 5.434, 0.525], [5.554, 0.329, 2.114], [6.449, 10.756, 5.865], [3.8, 7.019, 9.895], [3.648, 10.656, 5.233], [3.22, 8.803, 7.78], [2.252, 10.152, 3.19], [10.205, 2.147, 8.854], [4.085, 1.96, 3.853], [7.792, 4.651, 3.087], [7.608, 8.833, 0.244], [7.507, 3.925, 5.805], [9.528, 1.335, 2.618], [1.6, 5.936, 0.758], [0.734, 0.419, 0.701], [0.534, 0.068, 8.311], [7.267, 1.46, 4.059], [0.589, 2.943, 10.939], [6.033, 2.883, 2.106], [8.719, 2.693, 0.578], [2.57, 7.313, 2.951], [1.219, 8.444, 9.422], [5.226, 9.334, 3.623], [5.484, 2.305, 5.964], [7.93, 10.263, 2.413], [6.903, 0.824, 11.001], [5.513, 8.802, 8.665], [8.385, 9.14, 8.177], [5.047, 4.774, 3.78], [5.117, 5.008, 7.922], [0.901, 5.89, 8.819], [9.081, 5.175, 7.922], [9.984, 6.596, 1.479], [1.653, 8.411, 5.55], [2.383, 4.469, 3.507], [9.105, 9.568, 5.023]], "Sc": [[9.265, 0.337, 4.373], [3.392, 6.896, 0.965]], "Sr": [[6.998, 8.365, 5.122], [9.652, 4.672, 4.947], [3.244, 4.086, 5.901], [3.953, 0.627, 7.469], [3.606, 4.293, 9.798]], "Zr": [[8.383, 1.698, 9.754], [1.265, 1.346, 9.856], [10.622, 8.272, 5.009], [4.71, 1.079, 10.919], [1.63, 7.581, 7.556], [3.539, 9.04, 9.794], [3.718, 3.367, 2.386], [6.408, 3.41, 4.149], [10.914, 4.133, 8.744], [10.334, 9.478, 9.138], [1.124, 9.685, 1.587], [8.89, 7.196, 7.607], [1.092, 5.735, 2.768], [4.759, 7.104, 7.605], [8.98, 4.761, 1.152], [9.024, 8.48, 1.735], [6.097, 9.338, 1.7], [7.507, 1.355, 1.887], [6.143, 5.807, 2.104], [2.163, 0.861, 4.335], [0.163, 1.598, 6.825], [7.06, 4.65, 7.582], [0.065, 2.257, 1.707], [7.031, 9.8, 9.54], [7.205, 1.457, 6.668], [5.341, 0.297, 4.251], [0.12, 6.795, 10.601], [3.334, 8.584, 4.4]]}}, "run_times": ["melt and quench on the learned potential PET-MAD-S 1.6 (with VASP's single points, to correct its pressure), 6 runs (99 to 102 atoms): 7,172 to 13,243 s each on 4 vCPUs (AMD EPYC).", "r²SCAN+rVV10 relaxation in VASP, 6 runs (99 to 102 atoms): 443 to 1,655 s each on 16 vCPUs (AMD EPYC, Intel Xeon).", "r²SCAN response to a field in VASP, 4 runs (99 to 102 atoms): 2,464 to 3,485 s each on 16 vCPUs (AMD EPYC).", "r²SCAN+rVV10 force constants in VASP, 4 runs (99 to 102 atoms): 603 to 1,077 s each on 16 vCPUs (AMD EPYC, Intel Xeon).", "r²SCAN+rVV10 elastic constants in VASP, 6 runs (99 to 102 atoms): 804 to 2,061 s each on 16 vCPUs (AMD EPYC, Intel Xeon).", "HSE06 levels in VASP, 4 runs (99 to 102 atoms): 260 to 589 s each on 16 vCPUs (AMD EPYC, Intel Xeon).", "r²SCAN optical spectrum in VASP, 4 runs (99 to 102 atoms): 1,058 to 1,668 s each on 16 vCPUs (AMD EPYC)."]}